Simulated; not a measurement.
{"formula": "Ho2CoIn8", "space_group": "P4/mmm", "property": "surface energy and work function", "of": {"face": "(1 0 1)", "terminations": ["In, with In at 0.51 Å and Ho at 0.82 Å beneath it as cut", "In, with Ho at 0.31 Å beneath it as cut"]}, "method": {"name": "r²SCAN on a slab", "program": "our DFT code", "known_error": "In our r²SCAN tests on four faces of Fe and Ni, work functions were 0.25 to 1.0 eV too low, and Fe's mean surface energy matched measurement; other magnets' are untested."}, "notes": ["The slab was started in the crystal's magnetic order, and no other was tried at the face.", "The surface stress is rough: in our test on one face of a metal, it went from 0.8 to 1.9 N/m with the mesh and the thickness.", "The moments are sizes, for each element's outermost atoms, however deep those lie. Each is within a sphere whose radius is about 0.4 of its atom's shortest bond, so a change in that bond at the face changes the value by that alone.", "The cut breaks 18.8 In–In (2.87 to 3.26 Å), 17.1 Ho–In (3.21 to 3.25 Å) and 3.4 Co–In (2.69 Å) bonds per nm², for the two new faces together.", "The slab's two sides differ, so its energy and stress are their means, and any pair of numbers is in the order of the terminations.", "The slab is bare and stoichiometric. A learned potential (PET-OMat) chose its cut and starting positions, from which r²SCAN relaxed it, with its middle held. A reconstruction may have been missed, and no other thickness was tried.", "The remaining notes are on the crystal's structure and ground state.", "Ho is calculated as trivalent, with its 4f electrons held in the core, so their moment and levels are left out. Its PAW file is pslibrary's, regenerated with an added f projector that was set by agreement with VASP."], "caution": "The crystal's structure or ground state is in some doubt; see the notes after the results.", "structure": {"cell": {"a": 4.549, "c": 12.038}, "sites": [["Ho", "2g", 0, 0, 0.307], ["Co", "1a", 0, 0, 0], ["In", "2e", 0, 0.5, 0.5], ["In", "2h", 0.5, 0.5, 0.3065], ["In", "4i", 0, 0.5, 0.1192]], "relaxed_in": "r²SCAN", "starting_structure": "a calculated one from the Materials Project", "slab": {"atoms": 44, "thickness_A": 17.0, "surface_cell": {"a": 4.55, "b": 12.87, "gamma": 90.0}}}, "values": {"mean_surface_energy_J_per_m2": 0.97, "work_function_eV": [4.08, 3.7], "mean_tensile_surface_stress_averaged_over_directions_N_per_m": 1.6, "outer_atoms_move_out_from_slab_middle_A": [{"In": -0.03}, {"In": 0.09}], "moment_within_spheres_of_topmost_atoms_μB": [{"Co": 1.2}, {"Co": 1.34}], "their_moment_within_spheres_in_the_crystal_μB": [{"Co": 0.42}, {"Co": 0.42}]}, "ground_state": {"method": "r²SCAN", "program": "our DFT code", "energy_above_hull_meV_per_atom": 0, "magnetic_order_without_4f_moments": "antiferromagnetic", "kind_of_order_is_decided_in_this_method": false}, "notes_on_the_results": {"notes": ["Another cut of this face gives 0.95 J/m².", "The remaining notes are on the crystal's structure and ground state.", "The magnetic order is undecided, since the lowest states are too close to rank with confidence. Only some starts reach its moments, and DFT often gives such a metal moments that the real one lacks, so this one's may not be real. In the real crystal, ordered 4f spins can induce such weak moments, and set their order."]}, "run_times": {"this_property": ["The learned potential PET-OMat, first guess at the structure, which DFT may not use (22 atoms): 9 s on 4 vCPUs (AMD EPYC).", "The learned potential PET-OMat, screening and relaxations of candidate slabs, 4 runs (at most 96 atoms): from 31 s (1 face) to 3.1 min (9 faces) on 16 vCPUs (AMD EPYC), summing to 5.5 min.", "Our DFT code, r²SCAN relaxation in a fixed cell, 6 runs (spin-polarised, cell with vacuum): from 70 s (22 atoms, 32 k-points, 4 steps) to 25 min (88 atoms, 12 k-points, 6 steps) on 16 vCPUs, summing to 42 min.", "Our DFT code, r²SCAN single point, 14 runs: from 47 s (22 atoms, 432 k-points) to 30 min (88 atoms, 30 k-points, spin-polarised, cell with vacuum) on 16 vCPUs (Intel Xeon), summing to 82 min.", "Together these used 35 vCPU-hours.", "These runs were for 5 cuts of its faces together."]}}